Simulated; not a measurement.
{"formula": "NaZnSiO3(OH)", "space_group": "P2_12_12_1", "property": "piezoelectric response", "method": {"name": "r²SCAN, from the Berry phases and stresses of strained cells, the Born charges and the vibrations at Γ, at 0 K", "program": "dft", "known_error": "In our tests of r²SCAN on three crystals like wurtzite, d₃₃ was 2 to 20% from the measured one, and a soft crystal's coefficients, or those whose electrons' and atoms' parts largely cancel, can be much further off."}, "notes": ["The H nuclei's zero-point motion is left out, and can change the response greatly where a hydrogen bond is short or a group of atoms turns easily.", "The coefficients are the independent ones of one domain, in Voigt's notation, with x along a and y in the plane of a and b. e is for a held strain, and d for a free crystal. Both change sign in the inverted crystal.", "The remaining notes are on the crystal's structure and ground state.", "The gap in r²SCAN is typically 20 to 30% too narrow, by our tests."], "structure": {"cell": {"a": 5.143, "b": 7.648, "c": 9.359}, "sites": [["Na", "4a", 0.0263, 0.2085, 0.3342], ["Zn", "4a", 0.0224, 0.1102, 0.9897], ["H", "4a", 0.0252, 0.2815, 0.6232], ["Si", "4a", 0.0111, 0.4853, 0.8386], ["O", "4a", 0.0815, 0.9625, 0.8263], ["O", "4a", 0.107, 0.1683, 0.5912], ["O", "4a", 0.1321, 0.832, 0.5691], ["O", "4a", 0.1752, 0.5187, 0.3501]], "relaxed_in": "r²SCAN", "starting_structure": "a calculated one from the Materials Project"}, "values": {"largest_longitudinal_e_C_per_m2": 0.13, "largest_longitudinal_d_pC_per_N": 1.9, "largest_shear_d_pC_per_N": 6.3, "size_of_hydrostatic_d_pC_per_N": 0.0, "largest_longitudinal_g_mV_m_per_N": 31.4, "largest_thickness_coupling_k2_percent": 0.2, "largest_shear_thickness_coupling_k2_percent": 1.0, "largest_clamped_film_e31f_C_per_m2": 0.23, "largest_harvesting_figure_GPa": 0.8, "e_C_per_m2": {"e14": 0.06, "e25": 0.23, "e36": 0.05}, "d_pC_per_N": {"d14": 2.0, "d25": 6.3, "d36": 1.7}, "elastic_constants_GPa": {"C11": 127, "C12": 42.5, "C13": 46.7, "C22": 120, "C23": 55.7, "C33": 120, "C44": 32.4, "C55": 35.7, "C66": 26.6}}, "ground_state": {"method": "r²SCAN", "program": "dft", "energy_above_hull_meV_per_atom": 0, "magnetic_order": "none"}, "notes_on_the_results": {"notes": ["The longitudinal e is largest in size along (x, y, z) = (0.58, 0.58, 0.58), at +0.13 C/m². Of that, −0.08 comes from the electrons with the atoms held, and +0.21 from the atoms' shifts.", "A plate's most nearly longitudinal thickness vibration has a coupling k² of up to 0.2%, with the plate's normal along (x, y, z) = (0.60, 0.57, 0.56). Along it, the static permittivity with the cell held is 6.9, and the stiffness against stretching is 115 GPa. A shear thickness vibration's k² is up to 1.0%, with the normal along (x, y, z) = (0.71, 0.71, 0.00). Its motion is along (x, y, z) = (0.00, 0.00, 1.00), with an e of 0.15 C/m² in size and a stiffness at zero field of 34.0 GPa. The static permittivity along that normal is 6.9.", "In a film that its substrate holds in the plane, the transverse coefficient e₃₁,f, which is the charge on its faces for a stretch in the plane, is up to 0.23 C/m² in size, with the film's normal along (x, y, z) = (0.28, 0.92, 0.29). With that normal, e₃₁,f is −0.23 C/m² for a stretch along (x, y, z) = (0.72, 0.00, −0.69), against +0.12 for one across that. Of the −0.23, +0.08 comes from the electrons with the atoms held, and −0.31 from the atoms' shifts. The harvesting figure e₃₁,f²/ε is up to 0.80 GPa, with the normal along (x, y, z) = (0.32, 0.89, 0.33), where the film's relative permittivity is 7.5.", "In size, the largest longitudinal d is 1.9 pC/N, along (x, y, z) = (0.58, 0.58, 0.58). The largest voltage coefficient g of a plate with electrodes on its faces, which is d over the free crystal's permittivity, both along its normal, is 31.4 mV m/N, along (x, y, z) = (0.60, 0.55, 0.58). The largest shear coefficient of any cut is 6.3 pC/N in size, with the field along b, and the shear in the plane normal to the field. The crystal isn't polar, so an equal pressure on all sides gives no polarisation."]}, "run_times": {"this_property": ["r²SCAN DFPT Γ-point phonons, permittivity and Born charges with their ground state (32 atoms, 45 k-points, further k-points of its own for the field's response): 3.9 min on 16 vCPUs (Intel Xeon).", "r²SCAN single point with Berry-phase polarisation (32 atoms, 60 k-points): 42 s on 4 vCPUs (Intel Xeon).", "r²SCAN single point with Berry-phase polarisation, 6 runs (32 atoms, 60 k-points): 14 to 36 s each on 16 vCPUs (Intel Xeon), summing to 2.5 min.", "Together these used 1.7 vCPU-hours."]}}